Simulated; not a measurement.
{"formula": "ZnMn4N3", "space_group": "P6_3/mmc", "property": "band gap", "method": {"name": "HSE06, without phonons or spin–orbit coupling", "program": "dft", "known_error": "In our tests HSE06 left no gap in two magnets that are measured to have one of about 1 eV or more."}, "notes": ["The calculation keeps the crystal's symmetry, so it could miss a gap that needs orbitals or charges to order, or atoms to pair.", "The remaining notes are on the crystal's structure and ground state.", "r²SCAN can give a metal moments that are too large, or that the real one lacks, and can choose the wrong order.", "r²SCAN's large moments on Mn made several metals' volumes over 5% too large in our tests."], "caution": "The crystal's structure or ground state is in some doubt; see the notes after the results.", "structure": {"cell": {"a": 2.929, "c": 22.832}, "sites": [["Zn", "2c", "1/3", "2/3", 0.25], ["Mn", "4e", 0, 0, 0.1566], ["Mn", "4f", "1/3", "2/3", 0.0531], ["N", "2a", 0, 0, 0], ["N", "4f", "1/3", "2/3", 0.6069]], "relaxed_in": "r²SCAN", "starting_structure": "a calculated one from the Open Quantum Materials Database"}, "values": {"band_gap_eV": 0.0}, "ground_state": {"method": "r²SCAN", "program": "dft", "energy_above_hull_meV_per_atom": 32, "band_gap_eV": 0.0, "magnetic_order": "antiferromagnetic"}, "notes_on_the_results": {"notes": ["The remaining notes are on the crystal's structure and ground state.", "In its magnetic order, a distortion strains the crystal by up to 0.8% and shifts atoms by up to 0.07 Å, which is averaged out in the structure that is given."]}, "run_times": {"this_property": ["HSE06 single point with band energies, 2 runs (32 atoms, 50 k-points, bands at 17 k-points, spin-polarised): 1.8 to 3.3 min each on 32 vCPUs (Intel Xeon).", "PBEsol+U single point, 6 runs (32 atoms, 15 k-points, spin-polarised): 14 to 23 s each on 4 vCPUs (Intel Xeon), summing to 1.8 min.", "PBEsol+U search for the lowest filling of the orbitals (32 atoms, 15 k-points, spin-polarised, light settings): 23 s on 4 vCPUs (Intel Xeon).", "Together these used 2.8 vCPU-hours."]}}